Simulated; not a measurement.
{"formula": "Sr3In3Al2", "space_group": "Cmcm", "property": "Bader charges", "method": {"name": "r²SCAN, with Bader's analysis of the density", "program": "our DFT code", "known_error": "In our tests on over 100 crystals, our DFT code's and VASP's mean charges of an element differed by 0.01 e in the median, and by about 0.3 e at most, in perchlorates, where our DFT code's match a calculation with all the electrons."}, "notes": ["Sites are numbered by element in the order of the structure's list, and are given only where an element's atoms differ by 0.05 e or more.", "A Bader charge is not an oxidation state: in a salt it's usually smaller, and in an alloy it also counts how the atoms share the space.", "Our own script averages the atoms' charges, and gives any maximum of the density on a bond between two like atoms of a non-metal or metalloid to those atoms.", "Electrons between the atoms, as in an electride, count as an atom's unless the density has a maximum there."], "values": {"mean_charges_e": {"Sr": 1.31, "In": -1.2, "Al": -0.17}, "charges_of_unlike_sites_e": {"In1": -1.56, "In2": -1.02}, "mean_basin_volumes_Å3": {"Sr": 22.0, "In": 39.2, "Al": 26.2}}, "structure": {"cell": {"a": 4.865, "b": 11.815, "c": 16.413}, "sites": [["Sr", "4c", 0, 0.1296, 0.25], ["Sr", "8f", 0, 0.4131, 0.1085], ["In", "4c", 0, 0.8332, 0.25], ["In", "8f", 0, 0.1221, 0.0345], ["Al", "8f", 0, 0.2892, 0.5994]], "relaxed_in": "r²SCAN", "starting_structure": "a calculated one from the Alexandria database"}, "ground_state": {"method": "r²SCAN", "program": "our DFT code", "energy_above_hull_meV_per_atom": 0, "magnetic_order": "none"}, "run_times": {"this_property": ["Our DFT code, r²SCAN single point with Bader charges (16 atoms, 240 k-points): 20 s on 16 vCPUs (AMD EPYC)."]}}